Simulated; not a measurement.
{"formula": "La4Mg7Ge6", "space_group": "C2/m", "property": "vacancy", "of": {"defect": "Ge vacancy", "site": ["Ge", "4i", 0.352, 0, 0.4713], "charge": 0}, "method": {"name": "r²SCAN supercell, relaxed in a fixed cell", "program": "dft", "known_error": "In 25 pure metals the vacancy's energy was 0.3 eV from the measured one on average and up to 1.1 eV off; no alloy or metallic compound was checked, and of magnetic compounds only two oxides, whose O vacancies were 0.3 and 0.9 eV too high."}, "notes": ["It is in a ferromagnetic supercell of 51 atoms that repeats every 10.8 Å.", "In the compound the chemical potential of Ge is at most its element's, and wherever it is lower, the vacancy costs less by as much.", "An element's sites are numbered in the order in which the structure lists them."], "caution": "The crystal's structure or ground state is in some doubt; see the notes after the results.", "values": {"formation_energy_with_its_atom_put_in_its_element_eV": 2.59, "the_same_with_no_atom_moved_eV": 2.86, "element_as": "Ge (space group Fd-3m)", "change_of_net_moment_muB": 0.1}, "structure": {"cell": {"a": 16.903, "b": 4.467, "c": 12.682, "beta": 122.14}, "sites": [["La", "4i", 0.1304, 0, 0.3408], ["La", "4i", 0.2334, 0, 0.1101], ["Mg", "2a", 0, 0, 0], ["Mg", "4i", 0.1877, 0, 0.6559], ["Mg", "4i", 0.4412, 0, 0.1063], ["Mg", "4i", 0.4615, 0, 0.3627], ["Ge", "4i", 0.1043, 0, 0.8074], ["Ge", "4i", 0.352, 0, 0.4713], ["Ge", "4i", 0.3798, 0, 0.8504]], "relaxed_in": "r²SCAN", "starting_structure": "a measured one from the Crystallography Open Database"}, "ground_state": {"method": "r²SCAN", "program": "dft", "energy_above_hull_meV_per_atom": 0, "magnetic_order": "ferromagnetic", "kind_of_order_is_decided_in_this_method": false}, "notes_on_the_results": {"notes": ["Of the sites that DFT relaxed, the cheapest is Ge2.", "Relaxing moves the nearest atoms: 4 Mg by between 0.17 Å inwards and 0.08 Å outwards.", "A learned potential (PET-OMat) gave DFT its first guesses, and found no other low minimum by pushing the atoms around this vacancy. Also relaxed: Ge3, 0.03 eV higher (its largest move is Mg's 0.10 Å); Ge1, 0.29 eV higher (its largest move is Mg's 0.10 Å). Part of that comparison is only on the relaxation's coarser k-points.", "The remaining notes are on the crystal's structure and ground state.", "The magnetic order is undecided, since a rougher run with opposed spins, which are slight within the atomic spheres, ended near or below parallel spins and wasn't followed up. DFT often gives a metal weak moments that the real one lacks, so this one's may not be real."]}, "run_times": {"this_property": ["The learned potential PET-OMat, relaxations of a supercell with a vacancy (50 atoms, 3 defect positions): 46 s on 16 vCPUs (AMD EPYC).", "r²SCAN relaxation in a fixed cell, 5 runs (18 k-points, spin-polarised): from 3.1 min (51 atoms, 4 steps) to 6.1 min (50 atoms, 5 steps) on 16 vCPUs (Intel Xeon), summing to 24 min.", "r²SCAN single point, 7 runs (spin-polarised): from 29 s (17 atoms, 54 k-points) to 19 min (50 atoms, 120 k-points) on 16 vCPUs, summing to 45 min.", "Together these used 19 vCPU-hours.", "Its runs, timed or not, include those on the perfect crystal, but not any shared ones behind its element's energy."]}}